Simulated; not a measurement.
{"formula": "Ca3GeSe4", "space_group": "Pmm2", "property": "second-order optical susceptibility", "method": {"name": "r²SCAN perturbation theory to third order, for the electrons at low frequency with the ions held, on the structure from r²SCAN+rVV10", "program": "The DFT code, with our own scripts for the figures over directions", "known_error": "In our tests on CdTe, ZnGeP₂, GaAs and ZnO, whose gaps in r²SCAN are under 1.5 eV, the largest entries were 1.2, 1.2, 1.35 and 3.2 times those measured with infrared light (ZnO's by Zu et al., arXiv:2304.14532), and a smaller entry was far rougher."}, "notes": ["The response has local fields but no excitons, and keeps r²SCAN's own gap, which is about 1.3 eV on its k-mesh, though a mesh can miss the band edges.", "d is half of χ⁽²⁾, in Voigt's notation with x, y and z along a, b and c. Symmetry, and Kleinman's at low frequency, gives the entries that aren't listed, and all change sign in the inverted crystal.", "A powder's d is Kurtz and Perry's root mean square over orientations, which ignores phase matching. The largest d is a size, without its sign.", "The remaining notes are on the crystal's structure and ground state.", "The gap in r²SCAN+rVV10 is typically 20 to 30% too narrow, by our tests."], "structure": {"cell": {"a": 4.109, "b": 11.747, "c": 4.18}, "sites": [["Ca", "1a", 0, 0, 0], ["Ca", "2h", 0.5, 0.2519, 0.4945], ["Ge", "1b", 0, 0.5, 0.0365], ["Se", "1c", 0.5, 0, 0.4998], ["Se", "1d", 0.5, 0.5, 0.4382], ["Se", "2g", 0, 0.2538, 0.9961]], "relaxed_in": "r²SCAN+rVV10", "starting_structure": "a calculated one from the Open Quantum Materials Database"}, "values": {"powder_d_pm_per_V": 144, "largest_d_with_pump_and_harmonic_polarised_alike_pm_per_V": 254, "light_polarised_for_that_d": "at θ = 53° from z and φ = 0° from x", "d_pm_per_V": {"d31": -209, "d33": -59.8, "d32": -7.54}, "refractive_indices_for_light_polarised": {"along a": 3.014, "along b": 2.588, "along c": 2.75}, "miller_ratio_pm_per_V": 0.463}, "ground_state": {"method": "r²SCAN+rVV10", "program": "dft", "energy_above_hull_meV_per_atom": 36, "magnetic_order": "none"}, "notes_on_the_results": {"notes": ["Miller's ratio is the powder's d over the cube of the mean linear susceptibility. The run bounds its own numerical error at 0.18 pm/V in an entry of d.", "The remaining notes are on the crystal's structure and ground state.", "The crystal's relaxation began in space group Pm with 8 atoms in the primitive cell, and ended within 0.03 Å of the higher symmetry of space group Pmm2."]}, "run_times": {"this_property": ["r²SCAN DFPT Raman tensors and χ⁽²⁾ with their ground state (8 atoms, 72 k-points, 1,800-point k-mesh for the density and further k-points of its own for the field's response): 10 min on 16 vCPUs (AMD EPYC)."]}}